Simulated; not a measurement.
{"formula": "BaYMn2O6", "space_group": "C2/m", "property": "electric field gradients and quadrupole couplings", "method": {"name": "r²SCAN+U (U = 1.7 eV on Mn)", "program": "dft", "known_error": "In our tests on 74 crystals, none a known magnet or with a U, 83 quadrupole couplings lay typically 10% from the measured ones, but small ones can be far off, and in four salts with nearly degenerate d orbitals Fe's Mössbauer splittings were mostly 1.6 to 3 times too large."}, "notes": ["The gradients are for atoms at rest. Vzz is the tensor's principal value of largest size. A coupling is the size of eQVzz/h, for the isotope's tabulated quadrupole moment Q (Stone, IAEA, INDC(NDS)-0833, 2021). A site's number counts its element's sites in the structure's order.", "The gradients are those of the magnetic state, whose order, uneven filling of the orbitals or slight distortion can give a site a gradient or an asymmetry that the structure's symmetry forbids. Where it makes a site's atoms differ, the largest is given. An NQR line leaves out the hyperfine field of that order, which would split it.", "The remaining notes are on the crystal's structure and ground state.", "r²SCAN+U can choose the wrong magnetic order, or give one to a crystal that really has none."], "caution": "Some of these results are doubtful; see the notes after them.", "structure": {"cell": {"a": 7.846, "b": 7.672, "c": 7.717, "beta": 90.47}, "sites": [["Ba", "4i", 0.2474, 0, 0.4954], ["Y", "4i", 0.2333, 0, 0.9933], ["Mn", "8j", 0.0011, 0.251, 0.2418], ["O", "4g", 0, 0.1974, 0], ["O", "4h", 0, 0.2677, 0.5], ["O", "4i", 0.0282, 0, 0.7436], ["O", "4i", 0.4712, 0, 0.8049], ["O", "8j", 0.2482, 0.2758, 0.7849]], "relaxed_in": "r²SCAN+U (U = 1.7 eV on Mn)", "starting_structure": "a calculated one from the Materials Project"}, "values": {"sites": {"Ba": {"Vzz_1e21_V_per_m2": -7.15, "asymmetry": 0.07, "isotope": "137Ba", "quadrupole_coupling_size_MHz": 40.8, "highest_NQR_line_MHz": 20.4}, "Y": {"Vzz_1e21_V_per_m2": -2.09, "asymmetry": 0.36}, "Mn": {"Vzz_1e21_V_per_m2": 0.58, "asymmetry": 0.2, "Vzz_axis": "at 84° to its shortest bond (to O)", "isotope": "55Mn", "quadrupole_coupling_size_MHz": 4.59, "highest_NQR_line_MHz": 1.37}, "O1": {"Vzz_1e21_V_per_m2": 9.23, "asymmetry": 0.14, "isotope": "17O", "quadrupole_coupling_size_MHz": 5.71, "highest_NQR_line_MHz": 1.71}, "O2": {"Vzz_1e21_V_per_m2": 10.9, "asymmetry": 0.09, "isotope": "17O", "quadrupole_coupling_size_MHz": 6.73, "highest_NQR_line_MHz": 2.02}, "O3": {"Vzz_1e21_V_per_m2": 10.1, "asymmetry": 0.31, "isotope": "17O", "quadrupole_coupling_size_MHz": 6.24, "highest_NQR_line_MHz": 1.84}, "O4": {"Vzz_1e21_V_per_m2": 8.7, "asymmetry": 0.17, "isotope": "17O", "quadrupole_coupling_size_MHz": 5.38, "highest_NQR_line_MHz": 1.61}, "O5": {"Vzz_1e21_V_per_m2": 9.31, "asymmetry": 0.12, "isotope": "17O", "quadrupole_coupling_size_MHz": 5.76, "highest_NQR_line_MHz": 1.72}}}, "ground_state": {"method": "r²SCAN+U", "program": "dft", "energy_above_hull_meV_per_atom": 60, "magnetic_order": "ferromagnetic"}, "notes_on_the_results": {"notes": ["At Mn, a coarser mesh of k-points changes the gradient by 15%.", "By Löwdin's projections, Mn's d orbitals hold 5.02 electrons, and dxy + dx²−y² − (dxz + dyz)/2 − dz² is −0.03, with z along the axis of Vzz. These counts move charge from anions to cations, so they compare only between sites with like neighbours, and to about 0.03 electron. A positive imbalance makes Vzz more positive, but uneven p orbitals, which aren't counted, often outweigh it.", "At Ba, Y, O1, O2, O3, O4 and O5, a coarser mesh of k-points may change the gradient by up to a quarter, or by 0.04 × 10²¹ V/m² where it is small.", "The remaining notes are on the crystal's structure and ground state.", "The electrons with a U may settle in several states, and this is the lowest that a search found in this cell.", "The crystal comes out as a metal with its U, which suits insulators: a U favours moments, and an order of charges or orbitals that would open a gap can be missed."]}, "run_times": {"this_property": ["r²SCAN+U single point with electric field gradients, 2 runs (20 atoms, spin-polarised): 74 s (405 k-points) and 2.0 min (810 k-points) on 16 vCPUs.", "r²SCAN+U single point (20 atoms, 392 k-points, spin-polarised): 67 s on 16 vCPUs (AMD EPYC).", "Together these used 69 vCPU-minutes."]}}